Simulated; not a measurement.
{"formula": "CaAl2Si2O8", "space_group": "P-1", "property": "point defect", "of": {"defect": "O vacancy", "site": ["O", "2i", 0.0066, 0.0651, 0.331]}, "method": {"name": "r²SCAN supercell at one k-point, searched from several starting structures in PBEsol, corrected for its size, and set against HSE06's band edges", "program": "VASP 6.6.1, with our DFT code for the band edges and the permittivity, and pydefect 0.10.1 for the correction", "known_error": "Seven anion vacancies' levels were 0.6 eV from measured ones on average; formation energies were 0.5 eV off for Schottky and Frenkel pairs, nearly all in halides, and a like calculation of neutral oxygen vacancies was 0.8 eV off."}, "notes": ["The remaining notes are on the crystal's structure and ground state.", "The gap in r²SCAN is typically 20 to 30% too narrow, by our tests."], "caution": "Some of these results are doubtful; see the notes after them.", "values": {"host_band_gap_eV": 6.72, "stable_charges": [2, 0], "further_charges_may_be_stable": true, "transition_levels": [{"charges": "+2/0", "above_valence_band_eV": 2.86, "below_conduction_band_eV": 3.86}], "formation_energy_with_fermi_level_at_valence_band_top_eV": {"+2": -4.53, "+1": -1.12, "0": 1.19}, "formation_energy_with_fermi_level_in_mid_gap_eV": 1.19, "growth_for_these_energies": {"favours_the_defect": "most", "chemical_potentials_from_elements_at_0_K_eV": {"O": -4.53}, "in_equilibrium_with": ["elemental Si", "solid SiO₂ from the Materials Project"]}, "opposite_growth": {"chemical_potentials_from_elements_at_0_K_eV": {"O": -1.1}, "in_equilibrium_with": ["O₂ gas at 1000 K and 1 bar"], "adds_to_formation_energy_eV": 3.43}}, "structure": {"cell": {"a": 8.149, "b": 8.765, "c": 9.474, "alpha": 89.68, "beta": 82.3, "gamma": 84.89}, "sites": [["Ca", "2i", 0.1892, 0.0816, 0.0767], ["Ca", "2i", 0.2677, 0.4224, 0.5], ["Al", "2i", 0.0238, 0.7778, 0.555], ["Al", "2i", 0.1114, 0.7278, 0.0475], ["Al", "2i", 0.3802, 0.4324, 0.8101], ["Al", "2i", 0.4997, 0.0598, 0.3112], ["Si", "2i", 0.0016, 0.4458, 0.2061], ["Si", "2i", 0.1064, 0.07, 0.706], ["Si", "2i", 0.4044, 0.7607, 0.4459], ["Si", "2i", 0.4762, 0.7462, 0.9544], ["O", "2i", 0.0066, 0.0651, 0.331], ["O", "2i", 0.0088, 0.7002, 0.8982], ["O", "2i", 0.026, 0.12, 0.8703], ["O", "2i", 0.0664, 0.3778, 0.3531], ["O", "2i", 0.089, 0.2071, 0.5901], ["O", "2i", 0.1337, 0.5592, 0.1377], ["O", "2i", 0.1828, 0.4658, 0.7539], ["O", "2i", 0.2282, 0.6983, 0.5108], ["O", "2i", 0.2924, 0.8255, 0.0217], ["O", "2i", 0.295, 0.0102, 0.7122], ["O", "2i", 0.3725, 0.9148, 0.3596], ["O", "2i", 0.3955, 0.2802, 0.9289], ["O", "2i", 0.4329, 0.1314, 0.1536], ["O", "2i", 0.4455, 0.5958, 0.8723], ["O", "2i", 0.4748, 0.2154, 0.4325], ["O", "2i", 0.4974, 0.3887, 0.6414]], "relaxed_in": "r²SCAN", "starting_structure": "a calculated one from the Materials Project"}, "ground_state": {"method": "r²SCAN", "program": "our DFT code", "energy_above_hull_meV_per_atom": 4, "magnetic_order": "none"}, "notes_on_the_results": {"notes": ["Charges from +2 to 0 were calculated, in a supercell of 104 atoms whose images lie 11.4 Å apart. There, at one mean-value k-point, away from Γ, VASP relaxed ten defect structures with PBEsol, and then, with r²SCAN, the best at each charge that the defect held. A relaxation stops, often at its first step in the second functional, once it is predicted to gain under 4 meV more in the first or 8 meV in the second, and that gain is counted. One that runs out of steps may have up to 50 meV left. The size correction (after Kumagai and Oba) uses a static permittivity of 5.5 to 10.2 by axis. Of three sites it is on the one that is lowest at a charge of +2, by 0.09 and 0.81 eV in PBEsol. Its other charges were started only there, and on another site its levels may differ. Of the 16 sites that O has, only three were calculated.", "Aligned by the mean electrostatic potential, HSE06's valence-band top lies 0.84 eV below r²SCAN's, and its conduction-band bottom 0.27 eV above r²SCAN's, whose gap is 5.61 eV with the supercell's settings. Unless it is said below, a deep level stays put while those edges move, so its depth changes by that edge's shift.", "The level (+2/0) takes more than one electron at once (negative U), and there the charge +1 lies 0.55 eV higher.", "At a charge of +2, one Ca atom nearby moves 1.4 Å, and then has 6 O at 2.27 to 2.72 Å, while one other Ca atom moves 0.8 Å away from the site. At a charge of 0, its nearest Si (at first 1.63 Å away) moves about 0.25 Å inwards, and its nearest Al (at first 1.73 Å away) moves about 0.2 Å inwards.", "These energies put the crystal 4 meV per atom above its competing phases of other formulas, which is within the functional's error, so it is taken as level with them, which narrows the chemical potentials' range or fixes them.", "At a charge of 0 at least one starting structure didn't settle, or rearranged the whole cell, and is left out. No run was made at a negative charge, since the search stops where PBEsol shows no level of the defect's own for more electrons, so such a state isn't ruled out.", "O₂ is taken as no richer than at 1000 K and 1 bar, and all else is at 0 K. With the Fermi level less than 2.27 eV above the valence-band top its energy is below zero, so it would form until it had pushed the Fermi level back.", "Only the nearest neighbours are listed, so longer bonds may be left out. HSE06 often makes so wide a gap too narrow, by a few tenths of an eV or, in the widest, by over 2 eV, so levels may lie further from one edge or both than is given, and one just inside the true gap may be missed. The edges' error also passes into the formation energies of charged states, and of those with a shallow or localised carrier.", "Another form of this crystal is 4 meV per atom lower, so this one may be unstable to a distortion that this supercell can't hold."]}, "run_times": {"this_property": ["Our DFT code, r²SCAN single point (52 atoms, 16 k-points): 9 s on 16 vCPUs (AMD EPYC).", "Our DFT code, HSE06 single point (52 atoms, 12 k-points): 2.5 min on 32 vCPUs (AMD EPYC).", "Our DFT code, r²SCAN single point with band energies (52 atoms, 36 k-points, bands at 4 k-points): 17 s on 16 vCPUs (AMD EPYC).", "Our DFT code, r²SCAN DFPT Γ-point phonons, permittivity and Born charges with their ground state (52 atoms, 16 k-points, further k-points of its own for the field's response): 9 s on one H100 GPU.", "pydefect, finite-size charge corrections, 8 runs: 2 s each on 4 vCPUs (AMD EPYC), summing to 16 s.", "Its runs, timed or not, include those on the perfect crystal, and any on an element, but not those behind its hull of competing phases."]}}